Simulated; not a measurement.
{"material": "P6/mmm TaB₂(0001) on Fm-3m Fe₃Si(111)", "family": "joints between two conductors", "design": {"substrate": "Fe3Si", "film": "TaB2", "fit": 1}, "method": "One abrupt interface between two stoichiometric slabs in vacuum, at 0 K, with the film strained to the substrate. Indices are on the axes of each space group's standard setting. Each crystal was relaxed beforehand in r²SCAN+rVV10 in VASP. The learned potential PET-MAD ranked its faces and endings, and with D3 chose the arrangement, and but for magnetic metals and some other magnets set the film's thinning and inner displacements and each slab's far face, which DFT holds as they are. r²SCAN+rVV10 in our DFT code (PAW, 480 eV, dipole correction) relaxed up to 6 Å on each side of the interface, and the same atoms of each slab alone, for up to three pairs of endings. The values are those of the pair with the highest work of separation less the cost of its two cuts, which is the potential's less what the bare slabs gain in DFT.", "check_against_measurements": {"summary": "The works were compared with published values for 30 pairs. The 6 pairs of solid elements, whose values rest on estimated surface energies, were 0.27 J/m² off (root mean square), but the 24 of a metal on a carbide, nitride or boride, mostly measured as liquid drops and then raised by 28% (the median by which the solid metals' calculated surface energies exceed their liquids' measured surface tensions), were 1.3 J/m² too high on average, and their differences hardly beat predicting none (1.15 against 1.26 J/m²). The work functions of 41 faces, nearly all of elements, were 0.31 eV off, and 0.11 eV too low on average. Works between other compounds, and the distance, are unchecked. About a fifth of the library was added after this comparison: most of its magnets, ordered alloys and semimetals, every crystal of over 24 atoms, and those with Pr, Nd or a noble gas.", "properties": {"work of separation": {"bar": "missed, with an error in a change of 1.18 J/m², against a bar of 0.45 and 1.44 for predicting no change", "least_change_taken_as_resolved": "1.45 J/m²"}, "contact potential": {"bar": "missed, with an error in a change of 0.41 eV, against a bar of 0.30 and 0.82 for predicting no change", "least_change_taken_as_resolved": "0.45 eV"}}}, "warnings": ["r²SCAN often makes a magnetic metal's moments too large, as it may Fe₃Si's.", "Nothing tests how far the two crystals would react in time, or whether this interface could be grown. Other faces, endings or oxygen contents can give very different values."], "substrate": {"formula": "Fe3Si", "space_group": "Fm-3m", "lattice_lengths_A": [5.609, 5.609, 5.609], "face": "(111)", "cells_in_the_ending": 1, "outer_planes_before_relaxing": "Si, Fe at 0.8 Å, Fe at 1.6 Å, Fe at 2.4 Å", "on_the_relaxed_bare_face": "each element's outermost atom lies at a depth of 0.0 Å for Si and 0.5 Å for Fe", "bare_work_function_eV": 4.88}, "film": {"formula": "TaB2", "space_group": "P6/mmm", "lattice_lengths_A": [3.082, 3.082, 3.31], "face": "(0001)", "cells_in_the_ending": 1, "outer_planes_before_relaxing": "Ta, B₂ at 1.7 Å", "on_the_relaxed_bare_face": "each element's outermost atom lies at a depth of 0.0 Å for Ta and 1.6 Å for B", "note": "The lattice lengths are the unstrained crystal's, and the bare levels the strained film's.", "bare_work_function_eV": 4.95}, "fit": "7 cells of TaB₂(0001) on 4 of Fe₃Si(111), with [1-540] along [10-1], in 54.5 Å² and 148 atoms; the film is strained by −2.7% and −2.7% in the plane and +2.6% along its normal", "values": {"work_of_separation_J_per_m2": 4.92, "shortest_distance_across_A": 2.45, "contact_potential_eV": 0.07}, "standard_errors": {}, "definitions": {"work_of_separation_J_per_m2": "The energy to part the interface into two relaxed slabs, with the film still strained.", "shortest_distance_across_A": "The shortest distance between an atom of the substrate and one of the film.", "contact_potential_eV": "The film's work function less the substrate's, on the bare faces that join."}, "search": ["the learned potential PET-MAD, with D3's dispersion, relaxed 48 placings of 6 pairs of endings, and has a work of separation of 4.88 J/m² for this one", "Fe₃Si ends, before relaxing and in one cell of its face, in Si, Fe at 0.8 Å, Fe at 1.6 Å, Fe at 2.4 Å", "TaB₂ ends, before relaxing and in one cell of its face, in Ta, B₂ at 1.7 Å", "the potential has no spin, and was given Cr in place of Fe", "in the search, magnetic Fe₃Si kept its bulk's structure throughout"], "other_endings": ["in the same DFT with Fe₃Si ending in Fe, Fe at 0.8 Å, Fe at 1.6 Å, Si at 2.4 Å, which ranks 0.34 J/m² behind: contact potential +1.09 eV and work of separation 4.61 J/m², with a bare work function of 3.86 eV for Fe₃Si and Ta–Fe nearest across (its joined cell's furthest atom, of Fe, moved 0.32 Å)", "in the same DFT with Fe₃Si ending in Fe, Fe at 0.8 Å, Si at 1.6 Å, Fe at 2.4 Å, which ranks 0.58 J/m² behind: contact potential +0.55 eV and work of separation 4.55 J/m², with a bare work function of 4.40 eV for Fe₃Si and Ta–Fe nearest across (its joined cell's furthest atom, of Fe, moved 0.28 Å)"], "bonding": "shortest distance across 2.45 Å (Ta–Si, the film's atom first); contacts within 1.17 times their covalent radii and 0.7 Å of both atoms' shortest: Ta–Si 22.0 per nm² at 2.45–2.86 Å, Ta–Fe 18.4 per nm² at 2.64–3.20 Å", "magnetism": ["bulk Fe₃Si is ferromagnetic, with 2.1 to 2.6 µB on Fe and 6.5 µB for each formula unit, which came lowest from 10 collinear starts in VASP's r²SCAN before it was relaxed, by 89 meV for each magnetic atom; longer and non-collinear orders weren't tried, and the real crystal's may differ", "in our DFT code's spheres, which differ from VASP's, its magnetic atoms nearest the interface have 1.8 to 2.3 µB on Fe, against 2.3 µB on Fe at the bare face; inside the slab they have 2.1 µB on Fe", "with spins started as in the bulk, the joined cell has 110.3 µB, and its parts 110.1"], "moments_of_the_structures_atoms_bohr_magnetons": [3.07, 2.72, 2.54, -0.09, 2.1, 2.62, 2.09, -0.09, 2.13, 2.67, 2.23, -0.08, 1.93, 2.76, 1.83, -0.05, 3.09, 2.71, 2.47, -0.09, 2.11, 2.62, 2.07, -0.09, 2.14, 2.65, 2.22, -0.08, 1.88, 2.76, 2.32, -0.05, 3.09, 2.71, 2.48, -0.09, 2.1, 2.62, 2.08, -0.09, 2.13, 2.65, 2.22, -0.08, 1.89, 2.76, 1.83, -0.05, 3.07, 2.72, 2.53, -0.09, 2.1, 2.62, 2.09, -0.09, 2.14, 2.65, 2.19, -0.08, 1.87, 2.74, 1.84, -0.05, 0.0, -0.0, 0.0, -0.0, 0.0, 0.0, 0.0, 0.0, -0.01, -0.0, 0.0, -0.02, 0.0, -0.0, 0.0, 0.0, 0.0, 0.0, -0.0, 0.0, 0.0, -0.0, 0.0, -0.02, 0.0, -0.0, 0.0, 0.0, 0.0, 0.0, -0.0, 0.0, -0.0, 0.0, 0.0, -0.02, 0.0, 0.0, 0.0, 0.0, 0.0, 0.0, -0.0, -0.0, -0.01, 0.0, -0.0, -0.02, 0.0, 0.0, 0.0, 0.0, 0.0, 0.0, 0.0, 0.0, -0.0, -0.0, -0.0, -0.02, 0.0, 0.0, 0.0, -0.0, -0.0, 0.0, 0.0, 0.0, -0.01, -0.0, -0.0, -0.02, 0.0, 0.0, 0.0, 0.0, 0.0, 0.0, -0.0, -0.0, -0.0, 0.0, -0.0, -0.01], "structure": {"cell_A": [[7.932, 0.0, 0.0], [-3.966, 6.869, 0.0], [0.0, 0.0, 40.32]], "symbols": "Fe Fe Fe Si Fe Fe Fe Si Fe Fe Fe Si Fe Fe Fe Si Fe Fe Fe Si Fe Fe Fe Si Fe Fe Fe Si Fe Fe Fe Si Fe Fe Fe Si Fe Fe Fe Si Fe Fe Fe Si Fe Fe Fe Si Fe Fe Fe Si Fe Fe Fe Si Fe Fe Fe Si Fe Fe Fe Si B B Ta B B Ta B B Ta B B Ta B B Ta B B Ta B B Ta B B Ta B B Ta B B Ta B B Ta B B Ta B B Ta B B Ta B B Ta B B Ta B B Ta B B Ta B B Ta B B Ta B B Ta B B Ta B B Ta B B Ta B B Ta B B Ta B B Ta B B Ta", "substrate_atoms": 64, "positions_from_the_learned_potential_A": [[1.98, 1.14, 7.21], [0.0, 2.29, 8.02], [-0.0, 0.0, 8.83], [1.98, 1.14, 9.64], [0.0, 2.29, 10.45], [-0.0, 0.0, 11.26], [1.98, 1.14, 12.07], [0.0, 2.29, 12.88], [-0.0, 0.0, 13.69], [1.98, 1.14, 14.5], [0.0, 2.29, 15.31], [-0.0, 0.0, 16.12], [1.98, 1.14, 16.93], [0.0, 2.29, 17.74], [-0.0, 0.0, 18.55], [1.98, 1.14, 19.35], [-0.0, 4.58, 7.21], [-1.98, 5.72, 8.02], [-1.98, 3.43, 8.83], [-0.0, 4.58, 9.64], [-1.98, 5.72, 10.45], [-1.98, 3.43, 11.26], [-0.0, 4.58, 12.07], [-1.98, 5.72, 12.88], [-1.98, 3.43, 13.69], [0.0, 4.58, 14.5], [-1.98, 5.72, 15.31], [-1.98, 3.43, 16.12], [0.0, 4.58, 16.93], [-1.98, 5.72, 17.74], [-1.98, 3.43, 18.55], [0.0, 4.58, 19.35], [5.95, 1.14, 7.21], [3.97, 2.29, 8.02], [3.97, 0.0, 8.83], [5.95, 1.14, 9.64], [3.97, 2.29, 10.45], [3.97, 0.0, 11.26], [5.95, 1.14, 12.07], [3.97, 2.29, 12.88], [3.97, 0.0, 13.69], [5.95, 1.14, 14.5], [3.97, 2.29, 15.31], [3.97, 0.0, 16.12], [5.95, 1.14, 16.93], [3.97, 2.29, 17.74], [3.97, 0.0, 18.55], [5.95, 1.14, 19.35], [3.97, 4.58, 7.21], [1.98, 5.72, 8.02], [1.98, 3.43, 8.83], [3.97, 4.58, 9.64], [1.98, 5.72, 10.45], [1.98, 3.43, 11.26], [3.97, 4.58, 12.07], [1.98, 5.72, 12.88], [1.98, 3.43, 13.69], [3.97, 4.58, 14.5], [1.98, 5.72, 15.31], [1.98, 3.43, 16.12], [3.97, 4.58, 16.93], [1.98, 5.72, 17.74], [1.98, 3.43, 18.55], [3.97, 4.58, 19.35], [0.28, 1.48, 33.11], [-0.28, 3.11, 33.11], [1.41, 2.79, 31.44], [0.28, 1.48, 29.74], [-0.29, 3.12, 29.74], [1.41, 2.79, 28.05], [0.28, 1.48, 26.35], [-0.29, 3.12, 26.35], [1.42, 2.79, 24.66], [0.31, 1.47, 22.99], [-0.25, 3.13, 23.04], [1.41, 2.83, 21.29], [-1.98, 3.44, 33.11], [-2.55, 5.08, 33.11], [-0.85, 4.75, 31.44], [-1.99, 3.44, 29.74], [-2.55, 5.08, 29.74], [-0.85, 4.75, 28.05], [-1.99, 3.44, 26.35], [-2.55, 5.08, 26.35], [-0.84, 4.77, 24.67], [-1.98, 3.44, 23.11], [-2.58, 5.1, 23.04], [-0.94, 4.75, 21.52], [5.38, 0.5, 33.11], [4.82, 2.13, 33.11], [6.51, 1.8, 31.44], [5.38, 0.5, 29.74], [4.81, 2.13, 29.74], [6.51, 1.81, 28.05], [5.38, 0.5, 26.35], [4.81, 2.13, 26.35], [6.52, 1.78, 24.67], [5.39, 0.47, 22.95], [4.81, 2.1, 23.04], [6.55, 1.89, 21.52], [3.68, 5.4, 33.11], [7.08, 0.17, 33.11], [-3.12, 6.71, 31.44], [3.68, 5.4, 29.74], [7.08, 0.17, 29.74], [-3.12, 6.71, 28.05], [3.68, 5.4, 26.35], [7.08, 0.17, 26.35], [-3.13, 6.72, 24.67], [3.65, 5.41, 22.95], [7.08, 0.15, 22.94], [-3.15, 6.69, 21.29], [3.12, 2.46, 33.11], [2.55, 4.09, 33.11], [4.25, 3.77, 31.44], [3.11, 2.46, 29.74], [2.55, 4.1, 29.74], [4.25, 3.77, 28.05], [3.11, 2.46, 26.35], [2.55, 4.1, 26.35], [4.22, 3.77, 24.66], [3.09, 2.44, 22.99], [2.52, 4.11, 22.95], [4.29, 3.69, 21.53], [-1.42, 6.38, 33.11], [1.98, 1.15, 33.11], [3.68, 0.82, 31.44], [-1.42, 6.39, 29.74], [1.98, 1.15, 29.74], [3.68, 0.83, 28.05], [-1.42, 6.39, 26.35], [1.98, 1.15, 26.35], [3.68, 0.82, 24.67], [-1.43, 6.41, 22.99], [1.98, 1.15, 22.95], [3.71, 0.81, 21.29], [0.85, 4.42, 33.11], [0.28, 6.06, 33.11], [1.98, 5.73, 31.44], [0.85, 4.42, 29.74], [0.28, 6.06, 29.74], [1.98, 5.73, 28.05], [0.85, 4.42, 26.35], [0.28, 6.06, 26.35], [1.98, 5.73, 24.67], [0.86, 4.45, 22.95], [0.3, 6.07, 22.95], [1.98, 5.73, 21.06]], "relaxed_positions_A": [[1.98, 1.14, 7.21], [0.0, 2.29, 8.02], [0.0, 0.0, 8.83], [1.98, 1.14, 9.64], [0.0, 2.29, 10.45], [0.0, 0.0, 11.26], [1.98, 1.14, 12.07], [0.0, 2.29, 12.88], [0.0, 0.0, 13.69], [1.98, 1.14, 14.49], [-0.0, 2.3, 15.33], [0.0, -0.0, 16.16], [1.98, 1.14, 16.9], [0.03, 2.35, 17.77], [-0.11, 0.19, 18.71], [1.98, 1.14, 19.17], [0.0, 4.58, 7.21], [-1.98, 5.72, 8.02], [-1.98, 3.43, 8.83], [0.0, 4.58, 9.64], [-1.98, 5.72, 10.45], [-1.98, 3.43, 11.26], [0.0, 4.58, 12.07], [-1.98, 5.72, 12.88], [-1.98, 3.43, 13.69], [0.0, 4.58, 14.48], [-1.99, 5.72, 15.33], [-1.98, 3.43, 16.19], [-0.01, 4.6, 16.88], [-2.04, 5.72, 17.77], [-1.99, 3.43, 18.84], [0.22, 4.39, 19.13], [5.95, 1.14, 7.21], [3.97, 2.29, 8.02], [3.97, 0.0, 8.83], [5.95, 1.14, 9.64], [3.97, 2.29, 10.45], [3.97, 0.0, 11.26], [5.95, 1.14, 12.07], [3.97, 2.29, 12.88], [3.97, 0.0, 13.69], [5.95, 1.14, 14.48], [3.98, 2.28, 15.33], [3.96, 0.0, 16.16], [5.98, 1.15, 16.88], [4.0, 2.23, 17.77], [3.86, -0.19, 18.72], [5.68, 1.04, 19.13], [3.97, 4.58, 7.21], [1.98, 5.72, 8.02], [1.98, 3.43, 8.83], [3.97, 4.58, 9.64], [1.98, 5.72, 10.45], [1.98, 3.43, 11.26], [3.97, 4.58, 12.07], [1.98, 5.72, 12.88], [1.98, 3.43, 13.69], [3.96, 4.58, 14.48], [1.98, 5.73, 15.35], [1.99, 3.43, 16.16], [3.96, 4.55, 16.89], [1.98, 5.72, 17.8], [2.2, 3.43, 18.72], [4.02, 4.87, 19.13], [0.28, 1.48, 32.99], [-0.29, 3.11, 32.99], [1.41, 2.79, 31.32], [0.28, 1.48, 29.63], [-0.29, 3.12, 29.63], [1.41, 2.79, 27.94], [0.28, 1.48, 26.24], [-0.29, 3.12, 26.24], [1.41, 2.79, 24.56], [0.29, 1.47, 22.84], [-0.28, 3.13, 22.86], [1.4, 2.8, 21.17], [-1.99, 3.44, 32.99], [-2.55, 5.08, 32.99], [-0.86, 4.75, 31.32], [-1.99, 3.44, 29.63], [-2.56, 5.08, 29.63], [-0.86, 4.75, 27.94], [-1.99, 3.44, 26.24], [-2.56, 5.08, 26.24], [-0.85, 4.76, 24.56], [-1.99, 3.44, 22.89], [-2.57, 5.09, 22.87], [-0.89, 4.76, 21.28], [5.38, 0.5, 32.99], [4.81, 2.13, 32.99], [6.51, 1.8, 31.32], [5.38, 0.5, 29.63], [4.81, 2.13, 29.63], [6.51, 1.81, 27.94], [5.38, 0.5, 26.24], [4.81, 2.13, 26.24], [6.52, 1.8, 24.55], [5.39, 0.48, 22.82], [4.81, 2.11, 22.87], [6.53, 1.84, 21.29], [3.68, 5.4, 32.99], [7.08, 0.17, 32.99], [-3.12, 6.71, 31.32], [3.68, 5.41, 29.63], [7.08, 0.17, 29.63], [-3.12, 6.71, 27.94], [3.68, 5.41, 26.24], [7.08, 0.17, 26.24], [-3.13, 6.71, 24.57], [3.66, 5.4, 22.82], [7.08, 0.15, 22.81], [-3.13, 6.7, 21.17], [3.11, 2.46, 32.99], [2.55, 4.09, 32.99], [4.24, 3.77, 31.32], [3.11, 2.46, 29.63], [2.54, 4.1, 29.63], [4.24, 3.77, 27.94], [3.11, 2.46, 26.24], [2.54, 4.1, 26.24], [4.24, 3.77, 24.56], [3.1, 2.45, 22.84], [2.52, 4.11, 22.8], [4.26, 3.73, 21.29], [-1.42, 6.39, 32.99], [1.98, 1.15, 32.99], [3.68, 0.82, 31.32], [-1.42, 6.39, 29.63], [1.98, 1.15, 29.63], [3.68, 0.83, 27.94], [-1.42, 6.39, 26.24], [1.98, 1.15, 26.24], [3.68, 0.82, 24.57], [-1.42, 6.4, 22.84], [1.98, 1.15, 22.83], [3.69, 0.82, 21.16], [0.85, 4.42, 32.99], [0.28, 6.06, 32.99], [1.98, 5.73, 31.32], [0.84, 4.42, 29.63], [0.28, 6.06, 29.63], [1.98, 5.73, 27.94], [0.84, 4.42, 26.24], [0.28, 6.06, 26.24], [1.98, 5.73, 24.56], [0.85, 4.44, 22.82], [0.29, 6.07, 22.8], [1.98, 5.74, 20.93]], "largest_force_eV_per_A": 0.044}, "run_times": ["structure search with the learned potential PET-MAD and D3 (148 atoms): 161 s on 16 vCPUs (AMD EPYC).", "r²SCAN+rVV10 relaxation of a slab in our DFT code, 8 runs (64 to 148 atoms): 70 to 4,199 s each on 16 vCPUs (AMD EPYC, Intel Xeon).", "r²SCAN+rVV10 single point of a slab in our DFT code, 3 runs (148 atoms): 594 to 2,721 s each on 60 vCPUs (AMD EPYC, Intel Xeon).", "r²SCAN+rVV10 single point of a slab in our DFT code, 4 runs (64 to 84 atoms): 125 to 715 s each on 16 vCPUs (Intel Xeon)."]}